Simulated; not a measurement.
{"formula": "CaGe5Br12", "space_group": "C2/m", "property": "relaxed structure and formation energy", "method": {"name": "r²SCAN+rVV10", "program": "dft", "known_error": "On layered crystals in our tests, it missed measured formation enthalpies by 0.08 eV per atom and volumes by 1.9% on average. Its competing phases and elements may have used any of our builds. Put on one zero, their energies agreed within 0.13 meV per atom in nine of ten, but about one magnetic run in fifty ended in another state."}, "notes": ["A learned potential took the relaxation's first steps, and DFT finished it. No distortion of lower symmetry was looked for, except any that an order of spins or orbitals brings, so the crystal may be unstable against one.", "The hull is built from a list of measured and predicted phases of these elements, in the same method. Most of those were relaxed by a learned potential and then loosely by DFT, which in a few left the potential's cell as it was.", "A label such as Ge1 counts that element's sites, in the structure's order.", "The formation energy is relative to fcc Ca, diamond Ge and solid Br₂.", "Our list of phases has no other structure of this formula, so none was compared.", "The gap of a halide in r²SCAN+rVV10 is typically 25 to 35% too narrow, by our tests."], "caution": "Some of these results are doubtful; see the notes after them.", "values": {"formation_energy_eV_per_atom": -0.838, "energy_above_hull_meV_per_atom": 14, "cohesive_energy_eV_per_atom": 3.08, "band_gap_eV": 2.51, "density_g_per_cm3": 4.24, "volume_Å3_per_atom": 29.63, "magnetic_order": "none", "dimensions_of_bonding": 2, "is_polar": false, "nearest_neighbours_Å": {"Ge–Br": 2.81, "Ca–Br": 2.87}, "neighbours": {"Ca": "6 Br at 2.87 Å [CaBr₆ octahedron]", "Ge1, Ge2 and Ge3": "6 Br at 2.81 to 2.83 Å [GeBr₆ octahedron]", "Br1 and Br3": "3 Ge at 2.81 to 2.83 Å", "Br2 and Br4": "2 Ge at 2.81 Å and 1 Ca at 2.87 Å"}, "lowest_mixture_of_other_formulas": [{"formula": "GeBr2", "space_group": "P2_1/c", "share_of_atoms": 0.833, "formation_energy_eV_per_atom": -0.563, "structure_is_from": "the Materials Project"}, {"formula": "CaBr2", "space_group": "R-3m", "share_of_atoms": 0.167, "formation_energy_eV_per_atom": -2.298, "structure_is_from": "Alexandria"}], "energy_above_that_mixture_meV_per_atom": 14}, "structure": {"cell": {"a": 6.983, "b": 12.095, "c": 12.841, "beta": 100.44}, "sites": [["Ca", "2a", 0, 0, 0], ["Ge", "2d", 0, 0.5, 0.5], ["Ge", "4g", 0, 0.3333, 0], ["Ge", "4h", 0, 0.1669, 0.5], ["Br", "4i", 0.1248, 0, 0.3734], ["Br", "4i", 0.2982, 0, 0.8725], ["Br", "8j", 0.1246, 0.3332, 0.3742], ["Br", "8j", 0.2128, 0.1704, 0.1274]], "relaxed_in": "r²SCAN+rVV10", "before_relaxation": {"source": "a calculated one from the Alexandria database", "space_group": "C2/m", "cell": {"a": 7.105, "b": 12.332, "c": 14.128, "beta": 90.01}, "sites": [["Ca", "2a", 0, 0, 0], ["Ge", "2d", 0, 0.5, 0.5], ["Ge", "4g", 0, 0.3333, 0], ["Ge", "4h", 0, 0.1667, 0.5], ["Br", "4i", 0.1665, 0, 0.3874], ["Br", "4i", 0.3407, 0, 0.8863], ["Br", "8j", 0.1663, 0.3333, 0.3877], ["Br", "8j", 0.17, 0.1702, 0.1136]]}}, "notes_on_the_results": {"notes": ["Through its 6 Br, Ca shares edges with 6 Ge. Through their 6 Br, Ge1 and Ge3 each share edges with 6 Ge. Through its 6 Br, Ge2 shares edges with 3 Ca and 3 Ge.", "The strongest bonds, judged by their lengths, form layers, and the shortest contact between those is Br–Br at 3.87 Å.", "The CaBr₂ in the mixture lies 7 meV per atom below a measured form, which is in space group Pnnm (COD 4031227).", "No moments survive from a start with parallel spins.", "Whether the band gap is direct is left open, since the calculated cell is nearly 3 copies of a smaller one, whose bands it folds together."]}, "run_times": {"relaxation_and_ground_state": ["The learned potential PET-MAD, first guess at the structure, which DFT may not use (18 atoms): 14 s on 4 vCPUs (AMD EPYC).", "r²SCAN+rVV10 single point (18 atoms, 16 k-points, spin-polarised): 10 s on 16 vCPUs (Intel Xeon).", "r²SCAN+rVV10 relaxation, 3 runs (18 atoms): from 7 s (75 k-points, 2 steps) to 12 s (16 k-points, 7 steps) on 16 vCPUs, summing to 29 s.", "r²SCAN+rVV10 single point with band energies, 2 runs (18 atoms, 24 k-points): 9 s (bands at 56 k-points) and 9 s (bands at 47 k-points) on 16 vCPUs (AMD EPYC).", "Together these used 16 vCPU-minutes."]}}